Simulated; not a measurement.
{"series": "Selective deposition: a molecule's loss from a layer of tBuCOOH [pivalic acid] on each surface, by H₂O [water]", "what_changes": "the surface", "about": "These values are gathered from the members' own records, and the series may have further members that aren't given here. A pair of members is compared in the methods that have both. The methods disagree on it if two put it in opposite orders, each by more than any stated margin, and it's otherwise too close to tell if one is within that margin. Signs are counted likewise. A percentage is null where the mean size is within the margin. Agreement between methods doesn't show that they're right.", "quantities": [{"quantity": "the energy of the fastest reaction's top, from the reactants, in eV", "methods_and_checks": ["Each member is the first loss from one small, full layer, of a molecule from its better-held half (or of the nearest pairs, for a disulfide). A molecule's going back as it came is left out of the losses by heat. Which sorts were searched depends on what lies near those molecules, such as a proton of the face's, so a difference between members may be their packings' doing. A lower path, or another reaction altogether, may exist. Plane-wave PAW DFT on slabs in the DFT code. Learned potentials proposed the structures, r²SCAN+rVV10 converged them, and any other method is a single point on those. Energies have no zero-point terms. The fastest of the searched reactions is taken for each member, by transition-state theory at 250 °C and 10 Pa, so its sort can change along the series. No rate can exceed the gas's collisions with a site. A star marks what is bound to the surface, and an amorphous face is one small patch, whose sites may not be typical. A product can fall back until its by-product leaves, or until a further step uses it up, which is assumed to take a second. An H atom that splits off an arriving molecule on a metal is assumed not to return. This method's transition states missed our check against measurements: r²SCAN+rVV10 put 18 of 19, mostly of small molecules on silicon and metals, lower against the gas than experiments do, and was off by 0.38 eV on average (76% of their mean size, or 3.7 decades in a rate at 250 °C), and rev-vdW-DF2 by 0.30 eV (59%). A second check judged r²SCAN+rVV10's mean errors by pass marks that we fixed beforehand. Its measurements are mostly of small molecules, and its desorptions mostly of weakly bound ones, near 200 K. The 55 free-energy barriers to desorption from metals were 22% off, mostly too high, which passes, but is no better than guessing one value for all (rev-vdW-DF2 was 30% off, mostly too low, and misses). Without Au and Ag r²SCAN+rVV10's error is 32%, which would miss. The 31 on bare oxides and graphite were 18% off, which passes (rev-vdW-DF2 was 29% off, and misses). The 20 prefactors of desorption were 1.5 decades off, mostly too high, which only just passes, but is no better than guessing one value for all. The 16 free-energy barriers to a first reaction on metals were 26% off, mostly too low, which misses (rev-vdW-DF2 was 26% off, mostly too low, and misses). The 14 free-energy barriers to a layer's decomposition on metals were 51% off, mostly too high, which misses, and is no better than guessing one value for all (rev-vdW-DF2 was 50% off, and misses). The worst was four times too high, in a perfect layer that left its fragments no free site, and 3 more layers gave no value. The 10 chances that a precursor reacts at a collision were 4.2 decades off, too high in 8, which misses, and is no better than guessing one value for all (rev-vdW-DF2 was 4.0 decades off, too high in 8, and misses). About half of those references are our estimates from the dose that saturates a face, whereas the calculation is for its best site. The 12 chances that H₂ or CH₄ reacts at a collision with a metal were 1.6 decades off, too high in 12, which passes (rev-vdW-DF2 was 1.0 decades off, too high in 10, and passes). The 43 full layers' densities were 27% off, which misses. On metals the outcome was right for 42 of 43 molecules that react on heating, and 18 of 27 that leave whole, which misses. Another 5 of its slowest cases hadn't ended. No rate was checked for a precursor of Mo, Ru or Hf, on a native oxide, or for any precursor on a layer. These are calculated steps on ideal slabs, and no forecast of whether or where a film grows, even where the methods agree. A rule that we built on such steps called 22 of 50 published cases of selective deposition rightly (44%), where always saying “no selectivity” gets 25."], "members": [{"member": "amorphous HfO₂ with 6.7 OH per nm²", "note": "C₅H₉O₂* + H₂O → tBuCOOH + OH*. A stretch of its way has no located saddle, and a higher one may lie there. In r²SCAN+rVV10 its products lie 0.70 eV above that top, which can matter more to its rate. The face has rearranged under the bound molecule, in that 1 of its Hf–O bonds parted. The binding includes that, and no barrier to it was searched for. ", "r²SCAN+rVV10": 0.16, "rev-vdW-DF2": 0.21, "optB88-vdW": 0.22, "HSE06-D3(BJ)": 0.26, "ωB97M-V": 0.43}, {"member": "amorphous Si₃N₄ with 4.3 NH₂ and 4.3 NH per nm²", "note": "C₅H₉O₂* + H₂O → tBuCOOH + OH*. A stretch of its way has no located saddle, and a higher one may lie there. The layer is crowded, in that its weakest molecule gains 0.5 eV less than a lone one in r²SCAN+rVV10. Any one molecule's loss can relieve that, so a fast loss may only thin the layer.", "r²SCAN+rVV10": 0.53, "rev-vdW-DF2": 0.63, "optB88-vdW": 0.62, "HSE06-D3(BJ)": 0.75, "ωB97M-V": 0.67}, {"member": "bare Cu(111)", "note": "C₅H₉O₂* + H₂O → tBuCOOH + OH*. A stretch of its way has no located saddle, and a higher one may lie there. In r²SCAN+rVV10 its products lie 0.98 eV above that top, which can matter more to its rate. Its cell is the wider one.", "r²SCAN+rVV10": -0.35, "rev-vdW-DF2": -0.22, "optB88-vdW": -0.28}]}, {"quantity": "the fastest reaction's barrier from the bound molecule, in eV"}, {"quantity": "the fastest reaction's effective free-energy barrier G at 250 °C and 10 Pa, in eV, such that its rate for a site is (kT/h) exp(−G/kT)"}]}